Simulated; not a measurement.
{"formula": "Li2AgUBr8", "space_group": "P-1", "property": "refractive index and optical absorption", "method": {"name": "r²SCAN+U by independent particles, moved to HSE06's gap, without excitons, local fields, phonons or spin–orbit coupling", "program": "dft", "known_error": "We have no test on magnets, and in our tests on 54 other crystals with direct gaps over 1.2 eV, it missed the refractive index measured below the gap by 3% on average."}, "notes": ["Spin–orbit coupling, which is left out, splits a partly filled f shell, and may change the gap and this spectrum markedly.", "The onsets share the error of HSE06's gap. We have no test on such magnets, and in our tests on four magnetic dioxides of actinides HSE06 missed the measured gap by 0.3 eV on average.", "The remaining notes are on the crystal's structure and ground state.", "The ground state's moments on uranium are the spins alone, without the orbital moments that spin–orbit coupling brings. The real moments on uranium, and their order, may be quite different, or they may vanish.", "In our tests on UO₂, CeO₂ and CeF₃, the gap in r²SCAN+U was about 1 to 3 eV too narrow (against the measured gaps in Chen and Kaltsoyannis, J. Phys. Chem. C 126, 11426, 2022; Lukens et al., Chemical Science, 2023; and Itoh et al., Journal of Luminescence, 2009).", "r²SCAN+U can choose the wrong magnetic order, or give one to a crystal that really has none."], "caution": "The crystal's structure or ground state is in some doubt; see the notes after the results.", "structure": {"cell": {"a": 6.758, "b": 7.127, "c": 9.365, "alpha": 64.04, "beta": 78.94, "gamma": 71.47}, "sites": [["Li", "2i", 0.437, 0.5265, 0.8345], ["Ag", "1a", 0, 0, 0], ["U", "1g", 0, 0.5, 0.5], ["Br", "2i", 0.0914, 0.8799, 0.342], ["Br", "2i", 0.089, 0.4766, 0.7823], ["Br", "2i", 0.3816, 0.805, 0.9442], ["Br", "2i", 0.4015, 0.2947, 0.4526]], "relaxed_in": "r²SCAN+U (U = 1 eV on uranium)", "starting_structure": "a calculated one from the Alexandria database"}, "values": {"refractive_index_at_long_wavelengths": 1.94, "electronic_permittivity": 3.77, "refractive_index_at_589_nm": 1.73, "refractive_index_at_589_nm_by_polarisation": {"at 46° from c": 1.23, "at 24° from b": 1.95, "at 32° from a": 2.0}, "birefringence_at_long_wavelengths": 0.143, "birefringence_at_589_nm": 0.77, "abbe_number": null, "onset_of_direct_absorption_at_1_per_μm_eV": 1.9, "onset_above_band_gap_eV": 0.04, "onset_of_direct_absorption_at_10_per_μm_eV": 2.06, "direct_absorption_at_589_nm_per_μm": 8.9, "efficiency_of_an_ideal_solar_cell_0.5_μm_thick_by_direct_absorption_percent": 20.6}, "ground_state": {"method": "r²SCAN+U", "program": "dft", "energy_above_hull_meV_per_atom": 42, "magnetic_order": "antiferromagnetic", "kind_of_order_is_decided_in_this_method": false}, "notes_on_the_results": {"notes": ["Every transition is moved up by 1.01 eV, which makes the least direct gap 1.87 eV, as in HSE06. That is also its band gap, to within 0.02 eV.", "The transition across r²SCAN+U's least direct gap is forbidden or nearly so: its Kane energy 2|p|²/m is under 0.01 eV. No transition at that point up to 3.0 eV higher has a mean Kane energy of 1 eV.", "The polarisations' onsets lie close together: their spread, from where one reaches 1 per μm to where all do, is 0.06 eV.", "Up to 9 eV, the mean ε₂, smoothed by 0.1 eV, has 5 peaks, of which the lowest in energy and the most prominent are 1.4 at 2.0 eV, 1.7 at 3.8 eV, 2.8 at 5.6 eV and 3.0 at 7.2 eV.", "Light of 589 nm lies above the direct gap, so the index there is the real part of a complex one, which we haven't tested and which can change fast with the wavelength. The mean index doesn't rise from 656 nm to 486, where it is 2.29 and 2.17, so it has no Abbe number.", "The mean indices, the absorption, its onsets and the efficiency are from n and k averaged over the three principal polarisations, whose permittivities are the eigenvalues of the complex tensor. The electronic permittivity is the mean of those eigenvalues in the static limit, and so needn't be the mean index squared. At 589 nm the three polarisations have indices of 1.24, 1.95 and 2.00, and coefficients 4πk/λ of 25, 0.66 and 1.2 per μm. Where the polarisations differ much, a real film or powder can be far from their mean, depending on its grains' size and orientation. Strong transitions at lower photon energies push at least one polarisation's ε₁ near or below zero there. Local fields and those transitions' lifetimes would move and weaken that resonance, so the values at this wavelength are only rough.", "Sunlight (AM1.5G) offers 18.0 mA/cm² above the band gap of 1.86 eV, of which a film 500 nm thick on a mirror, with no reflection at its front, absorbs 14.4. With only the radiative loss of a perfect absorber with that gap, a film's efficiency would be 20.6%. That is as uncertain as the absorption near the edge.", "The shift exceeds the gap that it corrects, so the strength of the absorption near the edge is uncertain. Where that absorption is strong, the index is uncertain too, even at long wavelengths. In a magnet one shift for all transitions is crude, and those within an ion's own shell, which colour many such crystals, are missing. With uranium, spin–orbit coupling could lower the edge by anything from almost nothing to about 1.2 eV, and no value from this spectrum is corrected for that. If p, d or f levels of uranium form a band edge, spin–orbit coupling mixes them, which can brighten a weak or forbidden transition, though not one that parity forbids. r²SCAN+U misplaces the f levels of uranium, so the transitions from or to them are unreliable.", "The remaining notes are on the crystal's structure and ground state.", "Started from a learned potential's guess instead, DFT relaxes the crystal into another form, with space group P2/m and 30.91 Å³ per atom, which is 13 meV per atom lower, and which the energy above the hull doesn't count.", "The magnetic order is undecided, since the lowest states are too close to rank with confidence."]}, "run_times": {"this_property": ["HSE06 single point with band energies, 2 runs (24 atoms, 12 k-points, bands at 6 k-points, spin-polarised): 9.2 to 13 min each on 32 vCPUs (Intel Xeon).", "PBEsol+U single point, 2 runs (24 atoms, 4 k-points, spin-polarised): 27 to 47 s each on 4 vCPUs (Intel Xeon).", "PBEsol+U search for the lowest filling of the orbitals (24 atoms, 4 k-points, spin-polarised, light settings): 98 s on 4 vCPUs (Intel Xeon).", "r²SCAN+U single point with independent-particle optics, 2 runs (24 atoms, 60 k-points, spin-polarised): 97 s (1 k-point for the optics, 63 empty bands) and 59 min (157 empty bands, k·p interpolation between the k-points) on 16 vCPUs (Intel Xeon).", "Together these used 28 vCPU-hours."]}}